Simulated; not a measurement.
{"formula": "Co7P4", "space_group": "P-6m2", "property": "magnetocrystalline anisotropy and orbital moments", "method": {"name": "r²SCAN with spin–orbit coupling, in the projected form, by second variation, summed by tetrahedra", "program": "dft", "known_error": "On 20 ferromagnetic metals in our tests, given their measured structures and orders, it had the measured easy direction for 16 and the anisotropy constant within a factor of two for 10, but another order can reverse its sign. r²SCAN has no unique form for spins that can tilt. On 60 random magnets with small cells, in the DFT code but with smearing, older PAW data and coarser k-meshes, the spin–orbit part in its multicollinear form, which we trust less, differed from the projected form's by a median of 21%, and had the other sign for 6. In the projected form, second variation came within 10% of self-consistent runs for 56 of the 58 of those that had both."}, "notes": ["The anisotropy is for 0 K, and includes the dipolar energy. We haven't tested the orbital moments against measurements.", "The remaining notes are on the crystal's structure and ground state.", "r²SCAN puts the magnetic metals Cr, Fe and Co too low in energy beside many of their compounds, so one that has been made can seem unstable, most of all where that element is among its competing phases.", "r²SCAN can give a metal moments that are too large, or that the real one lacks, and can choose the wrong order."], "caution": "The crystal's structure or ground state is in some doubt; see the notes after the results.", "structure": {"cell": {"a": 6.505, "c": 3.256}, "sites": [["Co", "1a", 0, 0, 0], ["Co", "3j", 0.5362, 0.4638, 0], ["Co", "3k", 0.1973, 0.8027, 0.5], ["P", "1c", "1/3", "2/3", 0], ["P", "3k", 0.8195, 0.1805, 0.5]], "relaxed_in": "r²SCAN", "starting_structure": "a calculated one from the Alexandria database"}, "values": {"anisotropy_constant_MJ_per_m3": 0.042, "anisotropy_energy_meV_per_magnetic_atom": 0.0078, "easy_axis": "c", "hard_axis": "[120]", "direction_is_clear_of_the_k_point_error": true, "orbital_moments_μB": {"spins along c": {"Co1": 0.085, "Co2": 0.021}, "spins along a": {"Co1": 0.082, "Co2": 0.008}}}, "ground_state": {"method": "r²SCAN", "program": "dft", "energy_above_hull_meV_per_atom": 69, "magnetic_order": "antiferromagnetic"}, "notes_on_the_results": {"notes": ["In the calculated order, spins are parallel out to 2.55 Å, and opposed in all of the Co1–Co1 pairs at 3.26 Å and in all of the Co2–Co2 pairs at 3.26 Å. An element's sites are numbered as they come in the structure. The real crystal's pattern can be another.", "Spin–orbit coupling is added to the collinear state by second variation. In r²SCAN the spin moments within atomic spheres are Co1 ±1.98; Co2 ±0.65 and ±0.46 μB.", "The easiest direction is c. Spins along a cost 0.0078 meV per magnetic atom more, and along [120], the hardest, 0.0476. The barrier between the first two is K = 0.042 MJ/m³, to within about 0.003 from the k-points and how they are summed. The order has less symmetry than the crystal, and this is for the domain whose spins are reversed by the shortest step along [110] and kept by that along a.", "In meV per magnetic atom, the energy along a less that along c is made of +0.0152 from spin–orbit coupling in second variation with smearing, +0.0012 from removing the smearing and −0.0086 from the dipolar fields between the atoms (without a sample's shape). Half the change in each element's spin–orbit energy is Co +0.0124, P +0.0011. That splits what two elements cause together equally between them, and would add up to the first part if second order were exact.", "Orbital moments are means over a site's atoms, projected on orthogonalised (Löwdin) atomic orbitals, in second variation, and positive where parallel to the atom's spin.", "The dipolar part is summed over the spin density of the run without spin–orbit coupling. It leaves out each atom's field on itself, taking an atom to be all the points that lie nearest to it.", "In its projected form, r²SCAN sees the spin density only along the direction that is being tested, so a tilt of the spins away from that direction has no exchange field.", "The moments in this calculation differ from the ground state's by up to 0.16 μB, so it may be in another electronic state, with another anisotropy.", "The finest k-mesh has 1,728 points. The directions' energies are summed on it by tetrahedra, which have no smearing but converge more slowly with the k-mesh. The density, the spin and orbital moments and the elements' shares have a Gaussian smearing of 0.1 eV. The PAW data and the cutoff, of 561 eV, are the defaults of the DFT code.", "The remaining notes are on the crystal's structure and ground state.", "In its magnetic order, a distortion strains the crystal by up to 0.7% and shifts atoms by up to 0.04 Å, which is averaged out in the structure that is given."]}, "run_times": {"this_property": ["r²SCAN single point (22 atoms, 6×6×6 k-mesh, spin-polarised): 77 s on 8 vCPUs (Intel Xeon).", "NumPy and SciPy, dipolar sum over the spin density: 11 s on 8 vCPUs (Intel Xeon).", "r²SCAN single point with force-theorem magnetic anisotropy, continued from the converged state (22 atoms, 6×6×6 k-mesh, 12×12×12 k-mesh for the non-self-consistent bands, spin-polarised): 14 min on 8 vCPUs (Intel Xeon).", "Together these used 2.0 vCPU-hours."]}}